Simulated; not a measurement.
{"reaction": "Ir(iPr-amd)(C2H4)2 → Ir(C2H4)2 + iPr-amd", "what": "Loss of iPr-amd from (N,N'-diisopropylacetamidinato)bis(ethylene)iridium as a radical, in the gas", "ligands": {"iPr-amd": "N,N'-diisopropylacetamidinato", "C2H4": "ethylene"}, "about": "Each species is calculated as one uncharged molecule in vacuum, in its lowest form found, whatever its form in a real solid, liquid or vapour. Molecules are chosen to fill series, and some have never been made.", "series": ["Loss of X from Ir(C2H4)2X as a radical, in the gas"], "method": {"program": "The DFT code, in Gaussian basis sets, with all electrons and scalar relativity (X2C).", "structures": "Shapes, conformers and spins were searched with the learned potential OrbMol-v2. The lowest few of each spin were then relaxed in PBE0-D3(BJ), which also gave the harmonic vibrations. That used x2c-TZVPPall on C and H, and the energies' basis on other atoms.", "energies": "Single points on those structures, each with a search for lower electronic states, in x2c-TZVPPall (quadruple zeta from K on) with added diffuse functions, and with no counterpoise correction. Open shells are unrestricted, and so is a singlet where that lowers it. Each species has the spin that is lowest in ωB97M-V, which is the main method. ωB97M(2) is a double hybrid. Its second-order term can fail badly for a partly filled d shell, above all in the first row.", "CCSD(T)": "On restricted Hartree–Fock orbitals, in x2c-TZVPPall, plus MP2's change on going to x2c-QZVPPall with added diffuse functions. Hf to Hg instead have cc-pwCVTZ-PP and cc-pwCVQZ-PP, with core potentials. The valence is correlated, with any shells just under it, and the rest is frozen. It isn't extrapolated to a complete basis.", "thermal_terms": "An ideal gas at 1 bar, of rigid rotors with PBE0-D3(BJ)'s unscaled harmonic vibrations. The entropy of modes under about 100 cm⁻¹ is damped by Grimme's formula. Only one conformer counts, so entropies and free energies of floppy molecules are rough. All the methods share these terms, and the spin–orbit shift.", "charges_and_bond_orders": "Intrinsic charges and spin populations come from the DFT code's own form of intrinsic atomic orbitals, and bond orders are Wiberg–Mayer indices in similar orbitals.", "spin_orbit_coupling": "Its shift is that of self-consistent two-component PBE0, in a triple-zeta basis with spin–orbit core potentials on heavy atoms. A light degenerate radical has its first-order lowering instead, and a free F, Cl or Br atom has its hydride's shift plus that lowering (an atom's from the DFT code's built-in PBE atom)."}, "check_against_measurements": "This reaction counts as unchecked, as the check had too few cases like it. On 30 measured transition metals' bond enthalpies (nearly all to F, Cl or methyl, and none of them to Zr or Hf), ωB97M-V is off by a mean of 18 kJ/mol (4.8%), and passes the marks that were set beforehand.", "check_of_the_search": "Of 139 random reactions that were searched again, with 2.5 times the effort and other random starts, 0 of 263 species and 2 of 32 saddles came out over 4 kJ/mol lower. The largest fall in a barrier was 41 kJ/mol (13%). The reaction enthalpies moved by a mean of 0.1 kJ/mol (0.04%). That leaves out 1 whose repeat hadn't ended.", "doubts": ["Some of these results are doubtful; see the notes after them."], "products_less_reactants": {"enthalpy_at_298_K_kJ_per_mol": {"ωB97M-V": 326.5, "PBE0-D3(BJ)": 326.2, "r²SCAN-D4": 317.4, "ωB97M(2)": 367.3, "CCSD(T)": 354.0}, "agreement": "The 5 values agree on its sign. They span 50 kJ/mol, or 15% of ωB97M-V's.", "its_parts_kJ_per_mol": {"ωB97M-V electronic energy": 367.3, "spin–orbit shift": -25.1, "PBE0-D3(BJ) zero-point energy": -18.5, "heating to 298 K": 2.8}, "PBE0-D3(BJ)_entropy_at_298_K_J_per_mol_K": 221, "ωB97M-V_Gibbs_energy_at_1_bar_kJ_per_mol": {"298 K": 261, "500 K": 215, "700 K": 170}, "D3(BJ)_dispersion's_part_of_PBE0's_value_kJ_per_mol": 38.5}, "the_broken_bond_in_PBE0-D3(BJ)": {"ligand": "iPr-amd", "binds": "by 2 of its 2 possible donor atoms", "distances_Å": {"Ir–N": [2.077, 2.09]}, "sum_of_those_bonds'_orders": 0.87, "ligand's_intrinsic_charge_e": -0.32, "ligand's_Bader_charge_e": -0.42, "electronic_energy_to_part_the_unrelaxed_fragments_kJ_per_mol": 520, "their_relaxation_afterwards_kJ_per_mol": {"the rest": -119, "the ligand": -35}}, "ceilings_on_the_rate": {"method": "A rough ceiling, as no path was searched: the equilibrium constant, times the rate at which the two products would rejoin if every collision of hard spheres 5 Å across did so, and at most kT/h. A barrier to rejoining, a change of spin or the need to line up makes the real rate lower, perhaps by powers of ten. It's the forward rate alone, in the high-pressure limit, so a small molecule at a reactor's pressure can be far slower, and a surface far faster. The rates aren't checked against measurements, and an error of 10 kJ/mol changes one 8-fold at 300 °C. The methods share their entropies, whose error can be tenfold too, and isn't in the spread.", "200 °C": {"log10_of_the_rate_per_s": {"ωB97M-V": -14.8, "PBE0-D3(BJ)": -14.8, "r²SCAN-D4": -13.8, "ωB97M(2)": -19.3, "CCSD(T)": -17.8}, "spread_across_methods_in_powers_of_ten": 5.5, "in_ωB97M-V": {"set_by": "the products' parting", "ΔH_kJ_per_mol": 326, "log10_of_the_prefactor_of_exp(−ΔH/RT)_per_s": 21.2}}, "300 °C": {"log10_of_the_rate_per_s": {"ωB97M-V": -8.5, "PBE0-D3(BJ)": -8.5, "r²SCAN-D4": -7.7, "ωB97M(2)": -12.2, "CCSD(T)": -11.0}, "spread_across_methods_in_powers_of_ten": 4.6, "in_ωB97M-V": {"set_by": "the products' parting", "ΔH_kJ_per_mol": 325, "log10_of_the_prefactor_of_exp(−ΔH/RT)_per_s": 21.1}}, "400 °C": {"log10_of_the_rate_per_s": {"ωB97M-V": -4.1, "PBE0-D3(BJ)": -4.1, "r²SCAN-D4": -3.4, "ωB97M(2)": -7.3, "CCSD(T)": -6.3}, "spread_across_methods_in_powers_of_ten": 3.9, "in_ωB97M-V": {"set_by": "the products' parting", "ΔH_kJ_per_mol": 324, "log10_of_the_prefactor_of_exp(−ΔH/RT)_per_s": 21.0}}}, "species": [{"species": "Ir(iPr-amd)(C2H4)2", "name": "(N,N'-diisopropylacetamidinato)bis(ethylene)iridium", "formula": "C12H25IrN2", "spin": "singlet", "spins_tried": ["singlet", "triplet"], "starts_relaxed": {"by the learned potential": 58, "by DFT, until clearly higher": 2}, "in_PBE0-D3(BJ)": {"bonds_to_the_centre": [{"ligand": "iPr-amd", "count": 1, "binds": "by 2 of its 2 possible donor atoms", "distances_Å": {"Ir–N": [2.077, 2.09]}, "sum_of_those_bonds'_orders": 0.87, "ligand's_intrinsic_charge_e": -0.32}, {"ligand": "C2H4", "count": 2, "binds": "by 2 of its 2 possible donor atoms", "distances_Å": {"Ir–C": [2.09, 2.109]}, "sum_of_those_bonds'_orders": 1.22, "ligand's_intrinsic_charge_e": -0.2}], "angles_degrees": {"C2H4–Ir–C2H4": [92], "C2H4–Ir–N": [102, 103, 165], "N–Ir–N": [63]}, "centre's_charge_e": {"intrinsic": 0.71, "Bader": 0.74}, "dipole_moment_D": 3.13, "highest_filled_level_eV": -5.47, "orbital_gap_eV": 4.5, "zero_point_energy_kJ_per_mol": 931.9, "entropy_at_298_K_J_per_mol_K": 585, "strongest_harmonic_infrared_bands_[cm⁻¹,km/mol]": [[1459, 84], [1538, 185], [1570, 208], [3119, 96], [3132, 140]], "atoms_Å": "Ir 0.000 0.000 0.000; C -3.173 0.654 2.456; C -2.336 1.675 1.696; C -3.035 2.129 0.426; N -1.021 1.161 1.387; C 0.013 1.207 2.213; C -0.013 1.744 3.607; N 1.097 0.699 1.635; C 2.263 0.321 2.406; C 3.518 0.382 1.554; C 2.096 -1.062 3.026; H -3.297 -0.253 1.861; H -4.164 1.052 2.684; H -2.693 0.371 3.394; H -2.224 2.563 2.331; H -3.982 2.615 0.667; H -2.411 2.834 -0.124; H -3.249 1.282 -0.226; H 0.796 2.460 3.752; H -0.957 2.230 3.834; H 0.134 0.934 4.324; H 2.387 1.046 3.221; H 4.404 0.223 2.172; H 3.504 -0.394 0.787; H 3.607 1.352 1.062; H 1.951 -1.807 2.242; H 2.976 -1.340 3.609; H 1.224 -1.101 3.682; C -1.644 -1.014 -0.799; C -1.215 -0.044 -1.723; H -1.455 -2.065 -0.986; H -2.520 -0.831 -0.184; H -1.754 0.890 -1.845; H -0.691 -0.366 -2.618; C 1.588 -0.286 -1.334; C 1.200 -1.531 -0.801; H 1.347 -0.034 -2.361; H 2.466 0.224 -0.954; H 1.798 -2.011 -0.032; H 0.656 -2.232 -1.428"}}, {"species": "Ir(C2H4)2", "name": "bis(ethylene)iridium", "formula": "C4H8Ir", "spin": "doublet", "⟨S²⟩_in_ωB97M-V": 0.757, "starts_relaxed": {"by the learned potential": 32, "by DFT, until clearly higher": 2}, "in_PBE0-D3(BJ)": {"bonds_to_the_centre": [{"ligand": "C2H4", "count": 2, "binds": "by 2 of its 2 possible donor atoms", "distances_Å": {"Ir–C": [2.107, 2.108]}, "sum_of_those_bonds'_orders": 1.17, "ligand's_intrinsic_charge_e": -0.2}], "angles_degrees": {"C2H4–Ir–C2H4": [180]}, "centre's_charge_e": {"intrinsic": 0.39, "Bader": 0.28}, "centre's_intrinsic_spin_population": 1.07, "dipole_moment_D": 0.01, "highest_filled_level_eV": -5.71, "orbital_gap_eV": 3.22, "zero_point_energy_kJ_per_mol": 280.6, "entropy_at_298_K_J_per_mol_K": 338, "strongest_harmonic_infrared_bands_[cm⁻¹,km/mol]": [[430, 32], [969, 14], [1255, 56], [1441, 12], [1532, 20]], "atoms_Å": "Ir 0.000 0.000 0.000; C -0.704 1.294 1.506; C 0.026 0.254 2.092; H -1.790 1.285 1.516; H -0.265 2.279 1.379; H -0.479 -0.583 2.565; H 1.046 0.413 2.430; C -0.250 -1.159 -1.742; C 0.920 -0.398 -1.855; H -0.205 -2.213 -1.486; H -1.159 -0.859 -2.254; H 0.939 0.506 -2.455; H 1.894 -0.849 -1.690"}}, {"species": "iPr-amd", "name": "the neutral radical of the N,N'-diisopropylacetamidinato ligand", "formula": "C8H17N2", "smiles": "CC([N]C(C)C)=NC(C)C", "spin": "doublet", "⟨S²⟩_in_ωB97M-V": 0.785}], "notes_on_the_results": {"doubts": ["ωB97M-V's reaction energy is 28 kJ/mol below CCSD(T)'s 395 (both electronic), so the main value is unsure.", "The reaction energy by ωB97M(2) lies 41 kJ/mol outside the range of ωB97M-V, PBE0-D3(BJ) and r²SCAN-D4. Either side may be wrong, as where one determinant describes a species badly."]}, "run_times": ["search over shapes, conformers and spins, with the learned potential OrbMol-v2, 3 runs (13 to 40 atoms): 63 to 1,069 s each on 4 vCPUs (AMD EPYC).", "PBE0-D3(BJ) relaxations and vibrations, in the DFT code (40 atoms): 666 s on 16 vCPUs (AMD EPYC).", "single points in four functionals, with PBE0's charges and bond orders, in the DFT code (40 atoms): 383 s on 16 vCPUs (AMD EPYC).", "PBE0-D3(BJ) relaxations and vibrations, in the DFT code, 2 runs (13 to 27 atoms): 157 to 296 s each on 8 vCPUs (AMD EPYC).", "single points in four functionals, with PBE0's charges and bond orders, in the DFT code, 2 runs (13 to 27 atoms): 99 to 236 s each on 8 vCPUs (AMD EPYC).", "PBE0 single points without and with spin–orbit coupling, in the DFT code (40 atoms): 25 s on 16 vCPUs (AMD EPYC).", "CCSD(T) in a triple-zeta basis, and MP2 in a quadruple-zeta one, in the DFT code, 2 runs (27 to 40 atoms): 72 to 197 s each on one H200.", "PBE0 single points without and with spin–orbit coupling, in the DFT code (13 atoms): 52 s on 4 vCPUs (AMD EPYC).", "CCSD(T) in a triple-zeta basis, and MP2 in a quadruple-zeta one, in the DFT code (13 atoms): 927 s on 16 vCPUs (AMD EPYC).", "PBE0 single points without and with spin–orbit coupling, in the DFT code (27 atoms): 185 s on 8 vCPUs (AMD EPYC).", "PBE0-D3(BJ) single points of the two unrelaxed fragments, in the DFT code (13 atoms): 12 s on 16 vCPUs (AMD EPYC)."]}